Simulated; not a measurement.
{"formula": "Zn3AsAt3", "space_group": "Pm", "property": "refractive index and optical absorption", "method": {"name": "r²SCAN with spin–orbit coupling, by independent particles, with the shift that would give HSE06's gap without the coupling, and without excitons, local fields or phonons", "program": "dft", "known_error": "In our tests it missed 15 measured gaps of compounds of Tl, Pb or Bi by 0.4 eV on average, mostly too low, and eight refractive indices were 4% too high."}, "notes": ["Each transition is smeared by 0.1 eV, which limits how well an onset is placed.", "The remaining notes are on the crystal's structure and ground state.", "Nearly all the compounds of At from which the hull is built are copies of like elements' compounds, so a missing competing phase is likelier than usual.", "Spin–orbit coupling, left out unless a result names it, is strong in At. In our r²SCAN tests it raised four astatides' formation energies by 0.2 eV per At atom, lowered KAtF₄'s by as much, and narrowed the astatides' gaps by up to 0.9 eV.", "The gap in r²SCAN+rVV10 is typically 20 to 30% too narrow, by our tests.", "With spin–orbit coupling a gap in r²SCAN+rVV10 is usually too narrow, so it needn't be nearer the real one than the gap without."], "caution": "Some of these results are doubtful; see the notes after them.", "structure": {"cell": {"a": 7.074, "b": 4.249, "c": 7.482, "beta": 90.11}, "sites": [["Zn", "1a", 0, 0, 0], ["Zn", "1a", 0.4607, 0, 0.7364], ["Zn", "1b", 0.028, 0.5, 0.592], ["As", "1a", 0.1253, 0, 0.7059], ["At", "1a", 0.6232, 0, 0.0628], ["At", "1b", 0.1363, 0.5, 0.2134], ["At", "1b", 0.626, 0.5, 0.5426]], "relaxed_in": "r²SCAN+rVV10", "starting_structure": "a guess, made by putting other elements into another crystal's structure, with its cell estimated from like compounds, by learned potentials and a fit to DFT's volumes"}, "values": {"refractive_index_at_long_wavelengths": 2.66, "electronic_permittivity": 7.08, "refractive_index_at_589_nm": 2.89, "refractive_index_at_589_nm_by_polarisation": {"at 39° from c": 2.87, "along b": 2.88, "at 39° from a": 2.91}, "birefringence_at_long_wavelengths": 0.049, "birefringence_at_589_nm": 0.048, "abbe_number": null, "onset_of_direct_absorption_at_1_per_μm_eV": 1.3, "onset_above_band_gap_eV": 0.07, "onset_of_direct_absorption_at_10_per_μm_eV": 2.67, "direct_absorption_at_589_nm_per_μm": 5.1, "efficiency_of_an_ideal_solar_cell_0.5_μm_thick_by_direct_absorption_percent": 29.4}, "ground_state": {"method": "r²SCAN+rVV10", "program": "dft", "energy_above_hull_meV_per_atom": 0, "magnetic_order": "none"}, "notes_on_the_results": {"notes": ["Every transition is moved up by 0.38 eV, which without the coupling would make the least direct gap 1.86 eV, as in HSE06. The coupling narrows r²SCAN's least direct gap by 0.63 eV, to 0.84 eV, which the shift makes 1.22 eV. It narrows r²SCAN's band gap by 0.63 eV, and the same change turns the 1.86 eV in HSE06 into 1.22 eV.", "Some polarisation reaches 1 per μm at 1.22 eV, and each has done so by 1.31 eV. But they don't all reach it at once until 1.50 eV.", "Up to 8 eV, the mean ε₂, smoothed by 0.1 eV, has a peak of 9.7 at 4.3 eV.", "Light of 589 nm lies above the direct gap, so the index there is the real part of a complex one, which we haven't tested and which can change fast with the wavelength. The mean index rises by 0.1714 from 656 to 486 nm, for an Abbe number of 11.0, which doesn't count, since the crystal absorbs at or near those wavelengths.", "Sunlight (AM1.5G) offers 38.8 mA/cm² above the band gap of 1.22 eV, of which a film 500 nm thick on a mirror, with no reflection at its front, absorbs 34.5. With only the radiative loss of a perfect absorber with that gap, a film's efficiency would be 29.4%.", "Without the coupling, by the same functional and shift, absorption would reach 1 per μm at 2.03 eV, which is 0.17 eV above its band gap of 1.86 eV; the spread between polarisations would be 0.21 eV; at 589 nm the absorption would be 2.4 per μm and the index 2.91; a film's efficiency would be 22.4%."]}, "run_times": {"this_property": ["r²SCAN single point, 2 runs (7 atoms): 20 s (48 k-points) and 51 s (168 k-points) on 4 vCPUs (Intel Xeon).", "r²SCAN single point with band energies, 2 runs (7 atoms, 48 k-points): 27 s (bands at 17 k-points) and 67 s (bands at 94 k-points) on 4 vCPUs (Intel Xeon).", "HSE06 single point with band energies (7 atoms, 72 k-points, bands at 1 k-point): 76 s on 16 vCPUs (Intel Xeon).", "r²SCAN+SOC single point with band energies (7 atoms, 48 k-points, with a search for the band edges over many further k-points): 4.8 min on 16 vCPUs (Intel Xeon).", "r²SCAN+SOC single point with independent-particle optics (7 atoms, 200 k-points, 1,600-point k-mesh for the optics, 80 empty bands): 59 min on 16 vCPUs (Intel Xeon).", "r²SCAN single point with independent-particle optics (7 atoms, 200 k-points, 1,600-point k-mesh for the optics, 40 empty bands): 5.4 min on 16 vCPUs (Intel Xeon).", "r²SCAN single point with independent-particle optics (7 atoms, 72 k-points, 40 empty bands, k·p interpolation between the k-points): 20 min on 4 vCPUs (Intel Xeon).", "Together these used 20 vCPU-hours."]}}